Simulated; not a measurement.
{"formula": "Ho2NiB4O10", "space_group": "P2_1/c", "property": "Bader charges", "method": {"name": "r²SCAN+U (U = 2.4 eV on Ni), with Bader's analysis of the density", "program": "our DFT code", "known_error": "In our tests on ten compounds of lanthanides with 4f in the core, our DFT code's charge on the lanthanide was 0.03 to 0.08 e higher than VASP's, and no other element's differed by more."}, "notes": ["Sites are numbered by element in the order of the structure's list, and are given only where an element's atoms differ by 0.05 e or more.", "A Bader charge is not an oxidation state: in a salt it's usually smaller, and in an alloy it also counts how the atoms share the space.", "Our own script averages the atoms' charges, and gives any maximum of the density on a bond between two like atoms of a non-metal or metalloid to those atoms.", "The remaining notes are on the crystal's structure and ground state.", "Ho is calculated as trivalent, with its 4f electrons held in the core, so their moment and levels are left out. Its PAW file is pslibrary's, regenerated with an added f projector that was set by agreement with VASP.", "In our tests on oxides of divalent Mn or Ni, the gap in r²SCAN with a U was mostly too narrow, by up to 1.8 eV.", "r²SCAN+U can choose the wrong magnetic order, or give one to a crystal that really has none."], "caution": "The crystal's structure or ground state is in some doubt; see the notes after the results.", "structure": {"cell": {"a": 4.499, "b": 7.205, "c": 9.343, "beta": 91.28}, "sites": [["Ho", "4e", 0.0039, 0.1014, 0.6654], ["Ni", "2a", 0, 0, 0], ["B", "4e", 0.4633, 0.0961, 0.161], ["B", "4e", 0.472, 0.7349, 0.0849], ["O", "4e", 0.2231, 0.5965, 0.3334], ["O", "4e", 0.2502, 0.6079, 0.0392], ["O", "4e", 0.3217, 0.5925, 0.6427], ["O", "4e", 0.3259, 0.1702, 0.295], ["O", "4e", 0.3319, 0.2068, 0.0373]], "relaxed_in": "r²SCAN+U (U = 2.4 eV on Ni)", "starting_structure": "a measured one from the Crystallography Open Database"}, "values": {"mean_charges_e": {"Ho": 2.25, "Ni": 1.31, "B": 2.43, "O": -1.55}, "charges_of_unlike_sites_e": {"O1": -1.52, "O2": -1.52, "O3": -1.56, "O4": -1.6, "O5": -1.57}, "mean_basin_volumes_Å3": {"Ho": 12.4, "Ni": 8.7, "B": 1.2, "O": 11.3}}, "ground_state": {"method": "r²SCAN+U", "program": "our DFT code", "energy_above_hull_meV_per_atom": 0, "magnetic_order_without_4f_moments": "ferromagnetic", "kind_of_order_is_decided_in_this_method": false}, "notes_on_the_results": {"notes": ["The remaining notes are on the crystal's structure and ground state.", "The magnetic order is undecided, since the lowest states are too close to rank with confidence.", "The gap depends on the order: in r²SCAN+U and on the same k-points, another state, with opposed spins and no net moment, has a gap that is 0.09 eV wider."]}, "run_times": {"this_property": ["Our DFT code, r²SCAN+U single point with Bader charges (34 atoms, 120 k-points, spin-polarised): 68 s on 16 vCPUs (AMD EPYC)."]}}